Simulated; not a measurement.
{"formula": "YFeCoGe2", "space_group": "I-4m2", "property": "Bader charges", "method": {"name": "r²SCAN, with Bader's analysis of the density", "program": "our DFT code", "known_error": "In our tests on over 100 crystals, our DFT code's and VASP's mean charges of an element differed by 0.01 e in the median, and by about 0.3 e at most, in perchlorates, where our DFT code's match a calculation with all the electrons."}, "notes": ["A Bader charge is not an oxidation state: in a salt it's usually smaller, and in an alloy it also counts how the atoms share the space.", "Our own script averages the atoms' charges, and gives any maximum of the density on a bond between two like atoms of a non-metal or metalloid to those atoms.", "Electrons between the atoms, as in an electride, count as an atom's unless the density has a maximum there.", "The remaining notes are on the crystal's structure and ground state.", "r²SCAN puts the magnetic metals Cr, Fe and Co too low in energy beside many of their compounds, so one that has been made can seem unstable, most of all where that element is among its competing phases.", "r²SCAN can give a metal moments that are too large, or that the real one lacks, and can choose the wrong order."], "values": {"mean_charges_e": {"Y": 1.69, "Fe": 0.23, "Co": -0.15, "Ge": -0.89}, "mean_basin_volumes_Å3": {"Y": 15.2, "Fe": 13.3, "Co": 14.1, "Ge": 19.7}}, "structure": {"cell": {"a": 3.939, "c": 10.584}, "sites": [["Y", "2a", 0, 0, 0], ["Fe", "2c", 0, 0.5, 0.25], ["Co", "2d", 0, 0.5, 0.75], ["Ge", "4e", 0, 0, 0.3818]], "relaxed_in": "r²SCAN", "starting_structure": "a calculated one from the Open Quantum Materials Database"}, "ground_state": {"method": "r²SCAN", "program": "our DFT code", "energy_above_hull_meV_per_atom": 45, "magnetic_order": "ferromagnetic"}, "run_times": {"this_property": ["Our DFT code, r²SCAN single point with Bader charges (5 atoms, 1,125 k-points, spin-polarised): 68 s on 4 vCPUs (AMD EPYC)."]}}